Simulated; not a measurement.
{"formula": "CaO2", "space_group": "Cmcm", "property": "Bader charges", "method": {"name": "r²SCAN, with Bader's analysis of the density", "program": "our DFT code", "known_error": "In our tests on over 100 crystals, our DFT code's and VASP's mean charges of an element differed by 0.01 e in the median, and by about 0.3 e at most, in perchlorates, where our DFT code's match a calculation with all the electrons."}, "notes": ["A Bader charge is not an oxidation state: in a salt it's usually smaller, and in an alloy it also counts how the atoms share the space.", "Our own script averages the atoms' charges, and gives any maximum of the density on a bond between two like atoms of a non-metal or metalloid to those atoms.", "The remaining notes are on the crystal's structure and ground state.", "The gap in r²SCAN is typically 20 to 30% too narrow, by our tests."], "values": {"mean_charges_e": {"Ca": 1.6, "O": -0.8}, "mean_basin_volumes_Å3": {"Ca": 12.0, "O": 15.0}}, "structure": {"cell": {"a": 4.482, "b": 8.211, "c": 4.558}, "sites": [["Ca", "4c", 0, 0.1474, 0.25], ["O", "8g", 0.1673, 0.8715, 0.25]], "relaxed_in": "r²SCAN", "starting_structure": "a guess, made by putting other elements into another crystal's structure, and relaxing or resizing it with learned potentials"}, "ground_state": {"method": "r²SCAN", "program": "our DFT code", "energy_above_hull_meV_per_atom": 68, "magnetic_order": "none"}, "notes_on_the_results": {"notes": ["The remaining notes are on the crystal's structure and ground state.", "The crystal lies 68 meV per atom above another structure of this formula, one from OQMD in space group C2/c."]}, "run_times": {"this_property": ["Our DFT code, r²SCAN single point with Bader charges (6 atoms, 480 k-points): 5 s on 4 vCPUs (AMD EPYC)."]}}